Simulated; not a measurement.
{"formula": "AuZn2Sn4", "space_group": "R-3m", "property": "orbital make-up of the electronic states", "method": {"name": "r²SCAN, with Löwdin's projections of the states", "program": "our DFT code", "known_error": "In our tests on 61 crystals, our DFT code and VASP agreed within 0.05 eV on a centre and 1 point on a share nine times in ten, but another choice of orbitals often changes a share by 10 to 60% of itself, and typically moves a centre by 0.1 eV, or by 0.3 for an early metal's d and 0.7 for a metal's p."}, "notes": ["Our DFT code projects the states on free atoms' orbitals, made orthogonal by Löwdin's method, and our own script averages over energy, so counts and shares are approximate.", "A shell's centre is the mean energy of the middle 80% of its filled states, over all its element's atoms, and its marks are the means around their 10% and 90% points. Its count includes its share of the bonds, so a formally empty shell has one too.", "In our tests against measurement (in arXiv:1505.05245 and arXiv:2007.11150), r²SCAN put the d states of Zn and Cd 1.6 to 3.2 eV too high.", "Energies are from the Fermi level, and states are counted down to −12 eV, or −17 for Zn 3d, Sn 5s and Sn 5p. A shell may have gaps between its marks, so its centre is a mean and needn't be a level. Weight in a distant band can pull a mark far out, and the centre too.", "Densities of states are of both spins, and are converged to about 5%, except beside narrow peaks and in dips. Those at the Fermi level are averaged over about 0.1 eV, so beside a steep edge they take in its tail.", "The rest of the states lies in shells that aren't named, such as most elements' outer s, or in no orbital, as between the atoms. Most metals' empty p shells aren't projected on, so their neighbours' counts and shares take in part of that weight.", "These states are calculated without spin–orbit coupling, which would split Au 5d and Sn 5p.", "The remaining notes are on the crystal's structure and ground state.", "r²SCAN puts grey tin, the reference for Sn, about 0.1 eV per atom too far below white tin, the metal (against the real difference in Mehl et al., arXiv:2010.07168). So a metal's formation energy can be about 0.1 eV too high for each Sn atom, as our fit to measured intermetallics also finds, with a wide scatter. That changes its energy above the hull only where elemental Sn is a competing phase."], "structure": {"cell": {"a": 4.526, "c": 27.798}, "sites": [["Au", "3a", 0, 0, 0], ["Zn", "6c", 0, 0, 0.0948], ["Sn", "6c", 0, 0, 0.1981], ["Sn", "6c", 0, 0, 0.3759]], "relaxed_in": "r²SCAN", "starting_structure": "a calculated one from the Alexandria database"}, "values": {"filled_shells": {"Au 5d": {"electrons_per_atom": 9.6, "centre_eV": -5.45, "lower_mark_eV": -6.9, "upper_mark_eV": -4.1}, "Zn 3d": {"electrons_per_atom": 10.0, "centre_eV": -7.87, "lower_mark_eV": -8.2, "upper_mark_eV": -7.5}, "Sn 5s": {"electrons_per_atom": 1.7, "centre_eV": -7.02, "lower_mark_eV": -10.0, "upper_mark_eV": -2.1}, "Sn 5p": {"electrons_per_atom": 2.8, "centre_eV": -3.31, "lower_mark_eV": -7.8, "upper_mark_eV": -0.7}}, "states_at_the_fermi_level_per_eV_per_atom": 0.28, "mean_states_per_eV_per_atom_in_ranges_from_the_fermi_level": {"−1.5 to 0 eV": 0.37, "−0.3 to 0 eV": 0.29, "0 to 0.3 eV": 0.31, "0 to 1.5 eV": 0.38}, "shares_at_the_fermi_level_percent": {"Sn 5p": 67, "Sn 5s": 12, "Au 5d": 3, "Zn 3d": 1, "the rest": 17}, "states_at_the_fermi_level_per_eV_per_atom_of_its_element": {"Au 5d": 0.067, "Zn 3d": 0.009, "Sn 5s": 0.059, "Sn 5p": 0.33}}, "ground_state": {"method": "r²SCAN", "program": "our DFT code", "energy_above_hull_meV_per_atom": 121, "magnetic_order": "none"}, "notes_on_the_results": {"notes": ["Within 1.5 eV of the Fermi level the density of states, per eV and atom and averaged over about 0.1 eV, is highest (0.44) at +1.10 eV. Within 1.5 eV of the Fermi level it is lowest (0.27) at −0.05 eV."]}, "run_times": {"this_property": ["Our DFT code, r²SCAN single point with density of states (7 atoms, 9×9×9 k-mesh, 17×17×17 k-mesh for the density of states): 16 s on 16 vCPUs (AMD EPYC)."]}}